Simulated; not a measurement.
{"formula": "LaIrPN", "space_group": "P4/nmm", "property": "orbital make-up of the electronic states", "method": {"name": "r²SCAN, with Löwdin's projections of the states", "program": "our DFT code", "known_error": "In our tests on 61 crystals, our DFT code and VASP agreed within 0.05 eV on a centre and 1 point on a share nine times in ten, but another choice of orbitals often changes a share by 10 to 60% of itself, and typically moves a centre by 0.1 eV, or by 0.3 for an early metal's d and 0.7 for a metal's p."}, "notes": ["Our DFT code projects the states on free atoms' orbitals, made orthogonal by Löwdin's method, and our own script averages over energy, so counts and shares are approximate.", "A shell's centre is the mean energy of the middle 80% of its filled states, over all its element's atoms, and its marks are the means around their 10% and 90% points. Its count includes its share of the bonds, so a formally empty shell has one too.", "What a shell has below the lowest energy that is counted, as in the 2s bands of N, O and F, is left out, so its count can be short.", "Energies are from the Fermi level, and states are counted down to −12 eV. A shell may have gaps between its marks, so its centre is a mean and needn't be a level. Weight in a distant band can pull a mark far out, and the centre too.", "Densities of states are of both spins, and are converged to about 5%, except beside narrow peaks and in dips. Those at the Fermi level are averaged over about 0.1 eV, so beside a steep edge they take in its tail.", "The rest of the states lies in shells that aren't named, such as most elements' outer s, or in no orbital, as between the atoms. Most metals' empty p shells aren't projected on, so their neighbours' counts and shares take in part of that weight.", "The d shell of La is wide enough to take in part of the neighbours' states, so its weight in the filled states and at the Fermi level can be too high.", "The f shell of La is empty in the free atom, so its count is mixed in from other states, and its weight in the filled states and at the Fermi level depends much on the projection.", "These states are calculated without spin–orbit coupling, which would split Ir 5d."], "structure": {"origin_choice": 2, "cell": {"a": 3.931, "c": 8.224}, "sites": [["La", "2c", 0.25, 0.25, 0.3349], ["Ir", "2a", 0.75, 0.25, 0], ["P", "2c", 0.25, 0.25, 0.84], ["N", "2c", 0.25, 0.25, 0.6367]], "relaxed_in": "r²SCAN", "starting_structure": "a calculated one from the Alexandria database"}, "values": {"filled_shells": {"La 5d": {"electrons_per_atom": 1.7, "centre_eV": -3.68, "lower_mark_eV": -7.1, "upper_mark_eV": -0.5}, "La 4f": {"electrons_per_atom": 0.2, "centre_eV": -2.61, "lower_mark_eV": -6.3, "upper_mark_eV": -0.3}, "Ir 5d": {"electrons_per_atom": 7.8, "centre_eV": -4.54, "lower_mark_eV": -7.5, "upper_mark_eV": -2.1}, "P 3p": {"electrons_per_atom": 2.7, "centre_eV": -6.59, "lower_mark_eV": -8.4, "upper_mark_eV": -2.6}, "N 2p": {"electrons_per_atom": 4.0, "centre_eV": -4.76, "lower_mark_eV": -7.1, "upper_mark_eV": -2.9}}, "states_at_the_fermi_level_per_eV_per_atom": 0.21, "mean_states_per_eV_per_atom_in_ranges_from_the_fermi_level": {"−1.5 to 0 eV": 0.22, "−0.3 to 0 eV": 0.19, "0 to 0.3 eV": 0.24, "0 to 1.5 eV": 0.41}, "shares_at_the_fermi_level_percent": {"La 5d": 41, "Ir 5d": 21, "La 4f": 12, "P 3p": 9, "N 2p": 7, "the rest": 9}, "states_at_the_fermi_level_per_eV_per_atom_of_its_element": {"La 5d": 0.34, "La 4f": 0.1, "Ir 5d": 0.17, "P 3p": 0.079, "N 2p": 0.061}}, "ground_state": {"method": "r²SCAN", "program": "our DFT code", "energy_above_hull_meV_per_atom": 0, "magnetic_order": "none"}, "notes_on_the_results": {"notes": ["Within 1.5 eV of the Fermi level the density of states, per eV and atom and averaged over about 0.1 eV, is highest (0.66) at +0.75 eV. It stays above half of that from +0.23 to +0.97 eV. Within 1.5 eV of the Fermi level it is lowest (0.19) at −0.15 eV."]}, "run_times": {"this_property": ["Our DFT code, r²SCAN single point with density of states (8 atoms, 405 k-points, 2,312-point k-mesh for the density of states): 12 s on 16 vCPUs (AMD EPYC)."]}}